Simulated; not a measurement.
{"formula": "Sc2NiPt", "space_group": "Fm-3m", "property": "relaxed structure and formation energy", "method": {"name": "r²SCAN", "program": "dft", "known_error": "On alloys and other crystals with few anions or none in our tests, it missed measured formation enthalpies by 0.05 eV per atom and volumes by 1.5% on average. Its competing phases and elements may have used one too. Put on one zero, their energies agreed within 0.13 meV per atom in nine of ten, but about one magnetic run in fifty ended in another state."}, "notes": ["A learned potential took the relaxation's first steps, and DFT finished it. No distortion of lower symmetry was looked for, except any that an order of spins or orbitals brings, so the crystal may be unstable against one.", "The values with spin–orbit coupling rest on a further run, with no atom moved. All the others leave it out.", "The hull is built from a list of measured and predicted phases of these elements, in the same method. Most of those were relaxed by a learned potential and then loosely by DFT, which in a few left the potential's cell as it was.", "In our tests the cohesive energies of 22 transition metals missed by 0.4 eV per atom on average, and a compound carries its elements' errors in proportion.", "The states at the Fermi level are averaged over about 0.1 eV.", "The formation energy is relative to hcp Sc (ferromagnetic in r²SCAN, unlike the real metal; the moments lower it by about 40 meV per atom), ferromagnetic fcc Ni and fcc Pt.", "Our list of phases has no other structure of this formula, so none was compared.", "The relaxed crystal is itself among the listed phases, one from the Materials Project."], "structure": {"cell": {"a": 6.444}, "sites": [["Sc", "8c", 0.25, 0.25, 0.25], ["Ni", "4a", 0, 0, 0], ["Pt", "4b", 0.5, 0.5, 0.5]], "relaxed_in": "r²SCAN", "before_relaxation": {"source": "a calculated one from the Open Quantum Materials Database", "space_group": "Fm-3m", "cell": {"a": 6.48}, "sites": [["Sc", "8c", 0.25, 0.25, 0.25], ["Ni", "4a", 0, 0, 0], ["Pt", "4b", 0.5, 0.5, 0.5]]}}, "values": {"formation_energy_eV_per_atom": -0.906, "energy_above_hull_meV_per_atom": 0, "cohesive_energy_eV_per_atom": 5.5, "band_gap_eV": 0.0, "states_at_fermi_level_per_eV_per_atom": 0.61, "unenhanced_sommerfeld_coefficient_mJ_per_K2_per_mol_of_atoms": 1.45, "density_g_per_cm3": 8.53, "volume_Å3_per_atom": 16.72, "magnetic_order": "none", "formation_energy_with_spin_orbit_eV_per_atom": -0.899, "band_gap_with_spin_orbit_eV": 0.0, "states_at_fermi_level_with_spin_orbit_per_eV_per_atom": 0.6, "dimensions_of_bonding": 3, "is_polar": false, "nearest_neighbours_Å": {"Sc–Ni": 2.79, "Sc–Pt": 2.79}, "neighbours": {"Sc": "4 Pt at 2.79 Å, 4 Ni at 2.79 Å and 6 Sc at 3.22 Å", "Ni": "8 Sc at 2.79 Å and 6 Pt at 3.22 Å", "Pt": "8 Sc at 2.79 Å and 6 Ni at 3.22 Å"}, "lowest_mixture_of_other_formulas": [{"formula": "Sc3Pt2", "space_group": "P-3m1", "share_of_atoms": 0.625, "formation_energy_eV_per_atom": -1.157, "structure_is_from": "OQMD"}, {"formula": "ScNi2", "space_group": "Fd-3m", "share_of_atoms": 0.375, "formation_energy_eV_per_atom": -0.488, "structure_is_from": "the Materials Project"}], "energy_above_that_mixture_meV_per_atom": 0}, "notes_on_the_results": {"notes": ["No lower state came from starting with parallel or opposed spins."]}, "run_times": {"relaxation_and_ground_state": ["The learned potential PET-OMat, first guess at the structure, which DFT may not use (4 atoms): 14 s on 4 vCPUs (Intel Xeon).", "r²SCAN single point, 7 runs: from 6 s (4 atoms, 5×5×5 k-mesh, spin-polarised) to 17 s (8 atoms, 256 k-points, spin-polarised, light settings) on 4 vCPUs (AMD EPYC), summing to 71 s.", "r²SCAN relaxation, 2 runs (4 atoms, 4 steps): 6 s (8×8×8 k-mesh) and 15 s (15×15×15 k-mesh) on 4 vCPUs (AMD EPYC).", "r²SCAN single point with band energies (4 atoms, 9×9×9 k-mesh, bands at 132 k-points): 8 s on 4 vCPUs (AMD EPYC).", "r²SCAN single point with density of states (4 atoms, 13×13×13 k-mesh): 15 s on 4 vCPUs (AMD EPYC).", "r²SCAN+SOC single point with density of states (4 atoms, 13×13×13 k-mesh): 11 s on 16 vCPUs (AMD EPYC).", "Together these used 12 vCPU-minutes."]}}